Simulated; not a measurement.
{"formula": "HfZr2Zn2", "space_group": "P4/mbm", "property": "magnetic moments under pressure", "method": {"name": "r²SCAN, from cells of slightly less and more volume with the shape and atoms relaxed, at 0 K", "program": "dft", "known_error": "In our tests of r²SCAN on three strongly magnetic metals, the net moment's fall with pressure was within 12% of the measured one in two of them, but three times too small in YFe₂, and in 29 crystals whose d ln m/d ln V was 1 or more, another meta-GGA found no magnetic order in half, and typically differed by a factor of two in the rest."}, "notes": ["The values leave out spin–orbit coupling."], "caution": "The crystal's structure or ground state is in some doubt; see the notes after the results.", "structure": {"cell": {"a": 7.568, "c": 3.409}, "sites": [["Hf", "2a", 0, 0, 0], ["Zr", "4h", 0.1772, 0.6772, 0.5], ["Zn", "4g", 0.3797, 0.8797, 0]], "relaxed_in": "r²SCAN", "starting_structure": "a calculated one from the Alexandria database"}, "values": {"log_moment_slope_with_log_volume": 12.5, "hydrostatic_bulk_modulus_GPa": 108}, "ground_state": {"method": "r²SCAN", "program": "dft", "energy_above_hull_meV_per_atom": 75, "magnetic_order": "ferromagnetic", "kind_of_order_is_decided_in_this_method": false}, "notes_on_the_results": {"notes": ["With 2% less and more volume (steps of 0.02 in ln V), and the shape and atoms relaxed, in the same magnetic order, the pressure changes by +2.23 and −2.10 GPa, which is a bulk modulus of 108 GPa. Each 1% of volume changes a by 0.27% and c by 0.47%.", "The integral of the spin density's size, which is 0.19 μB per atom, changes by −30.37% when squeezed and by +19.77% when stretched, so d ln m/d ln V is 12.53. The net moment changes by −0.285 and +0.183 μB per formula unit.", "The remaining notes are on the crystal's structure and ground state.", "The magnetic order is undecided, since the lowest states are too close to rank with confidence. DFT often gives a metal weak moments that the real one lacks, so this one's may not be real."]}, "run_times": {"this_property": ["r²SCAN relaxation in a fixed cell, 5 runs (10 atoms, 450 k-points, spin-polarised): from 27 s (1 step) to 2.0 min (3 steps) on 16 vCPUs (Intel Xeon), summing to 4.4 min."]}}